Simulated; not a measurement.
{"material": "amorphous B₀.₈Mg₀.₂O₁.₄ on GaN", "family": "amorphous insulators on GaN and silicon carbide", "design": {"channel": "GaN", "host": "B", "guest": "Mg", "share": 0.2, "nitrogen": 0}, "what": "band alignment of amorphous B₀.₈Mg₀.₂O₁.₄ on GaN(0001)", "method": "The line-up is the mean of 10 stacks in r²SCAN, and the insulator's edges are the median of 6 vibrating cells in dielectric-dependent PBE0. All were quenched with the learned potential PET-MAD. The channel's edges are HSE06's, with spin–orbit coupling. The code is our DFT code, but for the channel's lattice and spin–orbit shift and the permittivity, which are VASP's. The interfaces are abrupt, with no interlayer. A stack has a gap if r²SCAN gives it over 0.3 eV at its one k-point. The others are averaged in, and the barriers are unsound if they are the majority. The optical permittivity is from r²SCAN in VASP.", "check_against_measurements": {"summary": "Barriers for holes were compared with 18 photoemission values from three groups, mostly of simple oxides on GaN. A change of insulator within one group's values was 0.63 eV off, against 1.03 eV for predicting no change, but among the metal oxides alone it was hardly better than predicting no change. Barriers for electrons failed the same check (1.6 eV off, no better than no change), and oxynitrides, the interface's own dipole and the other properties are unchecked.", "properties": {"barrier for holes": {"bar": "missed, with an error in a change of 0.63 eV, where 0.5 was allowed and predicting no change gives 1.03", "least_change_taken_as_resolved": "0.65 eV"}}, "failed": {"barrier for electrons": "an error in a change of 1.63 eV, against a bar of 0.50 and 1.60 for predicting no change"}}, "known_limit": "Against 12 measured cases on GaN and SiC, ten of this method's conduction edges were within about 0.8 eV, as often high as low. MgO's was about 3 eV too low, and that of an oxide of Al and Ti 1.5 eV too high. So a change in the barrier for electrons between insulators was no better than predicting none.", "caveats": ["By our own rule, a cell is partly crystallised if its cations' strongest Bragg peak is over half a perfect crystal's. Glassy ones have 0.15 to 0.4 of it, and some lie between.", "The hybrid's gaps of these glasses can miss those of real films by about 2 eV either way. Silica's is 9.9 eV against a measured 8.9 (Afanas'ev and Stesmans, 2000), and MgO's barriers on GaN are 2.3 eV for holes and 0.1 for electrons, against a measured 1.2 and 2.8 (Supardan and colleagues, 2019)."], "percent_of_stacks_with_a_gap": 90.0, "channel_gap_ev": 3.154, "values": {"electron_barrier_ev": 4.171, "hole_barrier_ev": 1.617, "insulator_gap_ev": 8.942, "density_g_cm3": 1.877, "optical_permittivity": 2.125}, "standard_errors_of_sampling": {"electron_barrier_ev": 0.232, "hole_barrier_ev": 0.259, "insulator_gap_ev": 0.128, "density_g_cm3": 0.027, "optical_permittivity": 0.024}, "partly_crystallised_but_counted_with_the_rest": {"stacks": "0 of 10", "cells_of_the_glass": "0 of 6"}, "definitions": "The barrier for holes is the channel's valence edge less the insulator's, and that for electrons is the insulator's conduction edge less the channel's. By our own rule, the glass's valence edge passes over one filled level for every 20 anions, which in oxides usually puts it 0.2 to 0.7 eV under the highest, and with nitrogen can put it further. Its conduction edge passes over up to as many empty levels that are spread over fewer than ten atoms.", "run_times": ["r²SCAN and HSE06 on the channel's crystal in our DFT code (4 atoms): 11 s on 16 vCPUs (Intel Xeon).", "melt, quench and vibrations of the glass with PET-MAD, 6 runs (132 atoms): 3,527 to 3,620 s each on 4 vCPUs (AMD EPYC).", "r²SCAN relaxation of the glass in our DFT code, 6 runs (132 atoms): 134 to 739 s each on 16 vCPUs (AMD EPYC, Intel Xeon).", "levels of the glass in our DFT code, once with HSE06 and twice with dielectric-dependent PBE0, 6 runs (132 atoms): 233 to 580 s each on 16 vCPUs (AMD EPYC, Intel Xeon).", "melt and quench of the insulator on the channel with PET-MAD, 10 runs (321 atoms): 1,649 to 3,174 s each on 16 vCPUs (AMD EPYC, Intel Xeon).", "r²SCAN relaxation of the stack in our DFT code, 10 runs (411 atoms): 580 to 1,774 s each on 16 vCPUs (Intel Xeon)."]}